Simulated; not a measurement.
{"formula": "La3FeSb", "space_group": "Pm-3m", "property": "plasma frequency and Fermi velocity", "method": {"name": "r²SCAN+rVV10", "program": "The DFT code and BoltzTraP2 26.3.1", "known_error": "In our tests on 28 metals, its plasma frequencies missed the measured ones by 13% in the median and were mostly too high, most of all in the magnets Fe and FeSn, at 1.7 and 2.6 times the measured."}, "notes": ["BoltzTraP2 interpolated the bands from 168 irreducible k-points. The sums over the Fermi surface are at 300 K, without spin–orbit coupling. The plasma frequency is Drude's, unscreened. All electrons are taken to have one mean free path λ, which isn't calculated. Correlations that make electrons heavier are left out.", "The remaining notes are on the crystal's structure and ground state.", "r²SCAN puts the magnetic metals Cr, Fe and Co too low in energy beside many of their compounds, so one that has been made can seem unstable, most of all where that element is among its competing phases."], "structure": {"cell": {"a": 5.192}, "sites": [["La", "3c", 0, 0.5, 0.5], ["Fe", "1b", 0.5, 0.5, 0.5], ["Sb", "1a", 0, 0, 0]], "relaxed_in": "r²SCAN+rVV10", "starting_structure": "a calculated one from the Alexandria database"}, "values": {"plasma_frequency_eV": 4.79, "rms_fermi_velocity_1e5_m_per_s": 6.02, "resistivity_times_mean_free_path_1e-16_ohm_m2": 13.2}, "ground_state": {"method": "r²SCAN+rVV10", "program": "dft", "energy_above_hull_meV_per_atom": 174, "magnetic_order": "none"}, "notes_on_the_results": {"notes": ["On their own k-mesh, these sums have 0.68 states per eV and atom at the Fermi level."]}, "run_times": {"this_property": ["r²SCAN+rVV10 single point with band energies, 3 runs (5 atoms, 500 k-points): from 11 s (bands at 35 k-points) to 14 s (bands at 168 k-points) on 4 vCPUs (AMD EPYC), summing to 38 s.", "r²SCAN+rVV10 single point with band energies, 2 runs (5 atoms, 500 k-points, bands at 320 k-points): 8 to 11 s each on 16 vCPUs (AMD EPYC).", "BoltzTraP2, band interpolation and Boltzmann transport, 3 runs (5 atoms): from 3 s (3 bands, 35 irreducible k-points) to 8 s (4 bands, 168 irreducible k-points) on 4 vCPUs (AMD EPYC), summing to 15 s.", "Together these used 8.6 vCPU-minutes."]}}